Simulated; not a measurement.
{"formula": "RbK2UBr6", "space_group": "R3", "property": "refractive index and optical absorption", "method": {"name": "r²SCAN+U by independent particles, moved to HSE06's gap, without excitons, local fields, phonons or spin–orbit coupling", "program": "dft", "known_error": "We have no test on magnets, and in our tests on 54 other crystals with direct gaps over 1.2 eV, it missed the refractive index measured below the gap by 3% on average."}, "notes": ["In a magnet one shift for all transitions is crude, and those within an ion's own shell, which colour many such crystals, are missing. With uranium, spin–orbit coupling could lower the edge by anything from almost nothing to about 1.2 eV, and no value from this spectrum is corrected for that. If p, d or f levels of uranium form a band edge, spin–orbit coupling mixes them, which can brighten a weak or forbidden transition, though not one that parity forbids. r²SCAN+U misplaces the f levels of uranium, so the transitions from or to them are unreliable.", "Spin–orbit coupling, which is left out, splits a partly filled f shell, and may change the gap and this spectrum markedly.", "The onsets share the error of HSE06's gap. We have no test on such magnets, and in our tests on four magnetic dioxides of actinides HSE06 missed the measured gap by 0.3 eV on average.", "The remaining notes are on the crystal's structure and ground state.", "The ground state's moments on uranium are the spins alone, without the orbital moments that spin–orbit coupling brings. The real moments on uranium, and their order, may be quite different, or they may vanish.", "In our tests on UO₂, CeO₂ and CeF₃, the gap in r²SCAN+U was about 1 to 3 eV too narrow (against the measured gaps in Chen and Kaltsoyannis, J. Phys. Chem. C 126, 11426, 2022; Lukens et al., Chemical Science, 2023; and Itoh et al., Journal of Luminescence, 2009).", "With spin–orbit coupling a gap in r²SCAN+U is usually too narrow, so it needn't be nearer the real one than the gap without.", "r²SCAN+U can choose the wrong magnetic order, or give one to a crystal that really has none."], "caution": "The crystal's structure or ground state is in some doubt; see the notes after the results.", "values": {"refractive_index_at_long_wavelengths": 1.66, "electronic_permittivity": 2.77, "refractive_index_at_589_nm": 1.71, "refractive_index_at_589_nm_by_polarisation": {"across c": 1.71, "along c": 1.7}, "birefringence_at_long_wavelengths": 0.003, "birefringence_at_589_nm": 0.003, "abbe_number": 19, "onset_of_direct_absorption_at_1_per_μm_eV": 3.15, "onset_above_band_gap_eV": 0.05, "onset_of_direct_absorption_at_10_per_μm_eV": 3.41, "direct_absorption_at_589_nm_per_μm": 0, "efficiency_of_an_ideal_solar_cell_0.5_μm_thick_by_direct_absorption_percent": 1.8}, "structure": {"cell": {"a": 8.198, "c": 21.389}, "sites": [["Rb", "3a", 0, 0, 0], ["K", "3a", 0, 0, 0.2036], ["K", "3a", 0, 0, 0.7158], ["U", "3a", 0, 0, 0.5115], ["Br", "9b", 0.0475, 0.3444, 0.1065], ["Br", "9b", 0.059, 0.6723, 0.2651]], "relaxed_in": "r²SCAN+U (U = 1 eV on uranium)", "starting_structure": "a calculated one from the Alexandria database"}, "ground_state": {"method": "r²SCAN+U", "program": "dft", "energy_above_hull_meV_per_atom": 35, "magnetic_order": "ferromagnetic", "kind_of_order_is_decided_in_this_method": false}, "notes_on_the_results": {"notes": ["Every transition is moved up by 0.49 eV, which makes the least direct gap 3.11 eV, as in HSE06. That is also its band gap.", "The transition across r²SCAN+U's least direct gap, at Γ, is forbidden or nearly so: its Kane energy 2|p|²/m is under 0.01 eV. The first transition at that point whose mean Kane energy is 1 eV or more lies 2.65 eV higher.", "The polarisations' onsets lie close together: their spread, from where one reaches 1 per μm to where all do, is 0.03 eV.", "Up to 10 eV, the mean ε₂, smoothed by 0.1 eV, has peaks of 1.3 at 3.5 eV, 3.1 at 7.0 eV, 2.6 at 7.5 eV and 3.8 at 8.6 eV.", "Sunlight (AM1.5G) offers 1.3 mA/cm² above the band gap of 3.11 eV, of which a film 500 nm thick on a mirror, with no reflection at its front, absorbs 0.7. With only the radiative loss of a perfect absorber with that gap, a film's efficiency would be 1.8%.", "The remaining notes are on the crystal's structure and ground state.", "The magnetic order is undecided, since the lowest states are too close to rank with confidence. The spins lie 8.2 Å or more apart and hardly couple, so they would be paramagnetic at all but the lowest temperatures."]}, "run_times": {"this_property": ["HSE06 single point with band energies, 2 runs (10 atoms, 16 k-points, bands at 3 k-points, spin-polarised): 2.2 to 3.2 min each on 16 vCPUs.", "PBEsol+U single point, 7 runs (10 atoms, 9 k-points, spin-polarised): 8 s to 2.0 min each on 4 vCPUs (Intel Xeon), summing to 9.2 min.", "PBEsol+U search for the lowest filling of the orbitals (10 atoms, 9 k-points, spin-polarised, light settings): 71 s on 4 vCPUs (Intel Xeon).", "r²SCAN+U single point with independent-particle optics, 2 runs (10 atoms, 98 k-points, spin-polarised): 63 s (1 k-point for the optics, 39 empty bands) and 4.2 min (81 empty bands, k·p interpolation between the k-points) on 16 vCPUs (Intel Xeon).", "Together these used 3.5 vCPU-hours."]}}